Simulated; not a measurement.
{"formula": "GaAl3P4", "space_group": "P-43m", "property": "a dopant's or impurity's charge states, levels and formation energy", "of": {"defect": "K on Al's site"}, "series": ["Guests on Al's site in GaAl3P4 (P-43m)", "K on Al's site in different crystals"], "results": {"r²SCAN": {"method": {"name": "r²SCAN supercell at one k-point, searched from several starting structures in PBEsol, corrected for its size, and set against HSE06's band edges, with the energies of the states that are stable or nearly so from a larger supercell of 96 atoms", "program": "VASP 6.6.1 for the supercells and the alignment of the band edges, and our DFT code for the host's permittivities, gap in HSE06 and competing phases, with our own scripts for the search, the relaxations and the size correction", "known_error": "As it's run here, against 16 measured levels of s and p elements on a site (12 in Si or Ge), this method was 0.09 eV off on average, or 7% of the gap (34% at worst), where guessing mid-gap is 31% off. That passed our mark. It gave no value for 2 more. The tests of the method as it's run here weren't blind: the calculation, and our rules for which values count, were refined after results on those cases had been seen, though nothing was fitted to them. Localised holes have come out as much as 0.8 eV too deep, which for Zn in Ga₂O₃ was 108% of the measured depth. Formation energies were checked only for 8 interstitial 3d metals in Si, and were 0.43 eV (16%) from measured ones on average, and mostly too low.", "formation_energies": "They are VASP's, all shifted by under 0.01 eV, which is our DFT code's difference from it on single points at a charge of −2, each with its own elements. That is because VASP's PAW files here are lighter."}, "values": {"host_band_gap_in_HSE06_eV": 2.31, "stable_charges": [1, 0, -1, -2], "transition_levels": [{"charges": "+1/0", "above_valence_band_eV": 0.63, "below_conduction_band_eV": 1.67}, {"charges": "0/-1", "above_valence_band_eV": null, "below_conduction_band_eV": null}, {"charges": "-1/-2", "rests_on": "the carrier's orbital in the distorted cell without it, which avoids self-interaction", "above_valence_band_eV": 1.61, "below_conduction_band_eV": 0.7, "kind": "hole localised at the defect"}], "formation_energy_with_fermi_level_at_valence_band_top_eV": {"+3": 4.06, "+2": 3.91, "+1": 3.88, "0": 4.52, "-1": 5.58, "-2": 7.19}, "formation_energy_with_fermi_level_in_mid_gap_eV": 4.43, "growth_for_these_energies": {"favours_the_defect": "most", "chemical_potentials_from_elements_at_0_K_eV": {"K": -0.84, "Al": -1.11}, "in_equilibrium_with": ["solid K₂P₃ from the Materials Project", "solid K₃Al₂P₃ (structure by analogy)", "solid AlP from the Materials Project"]}, "unpaired_electrons": {"+1": null, "0": 2, "-1": 1, "-2": 0}, "capture_of_a_carrier": {"charge_before": -1, "captures": "electron", "zero_phonon_line_eV": 0.7, "relaxation_energy_eV": 0.21, "mean_phonon_energy_meV": 40, "huang_rhys_factor": 5.3, "classical_barrier_to_nonradiative_capture_eV": 0.28, "emission_peak_if_radiative_eV": 0.48, "emission_width_at_300_K_eV": 0.27}}, "bader_charges": {"method": "Bader's partition of r²SCAN's density in our DFT code, on VASP's structures and spins, in units of e. They are usually much smaller than formal charges.", "by_the_cell's_charge": {"+1": {"guest": 0.75, "atom_that_it_replaces": 2.21, "nearest_neighbours": [{"element": "Al", "count": 1, "mean_charge": 2.21, "in_the_perfect_crystal": 2.21}, {"element": "P", "count": 4, "mean_charge": -1.44, "in_the_perfect_crystal": -1.89}]}, "0": {"guest": 0.73, "atom_that_it_replaces": 2.21, "nearest_neighbours": [{"element": "P", "count": 4, "mean_charge": -1.55, "in_the_perfect_crystal": -1.89}]}, "−2": {"guest": 0.71, "atom_that_it_replaces": 2.21, "nearest_neighbours": [{"element": "P", "count": 4, "mean_charge": -1.79, "in_the_perfect_crystal": -1.89}]}}}, "second_code": {"method": "Our DFT code repeated the stable states in r²SCAN as single points on VASP's structures and spins, with its own PAW files and its own energies of the elements. It then searched each for a lower electronic state, with the spin free and the atoms held. The structures, the band edges, any change in a larger supercell and any hydrogen-like estimate are taken from the first calculation, so those aren't checked. For a localised carrier only the closed shell at its structure was repeated, since its energy is taken from that.", "levels_above_valence_band": {"(+1/0)": {"VASP_eV": 0.63, "dft_eV": 0.62, "difference_as_percent_of_the_gap": -0.7}, "(−1/−2)": {"VASP_eV": 1.61, "dft_eV": 1.6, "difference_as_percent_of_the_gap": -0.6}}, "formation_energy_from_the_elements_in_mid_gap": {"VASP_eV": 4.69, "dft_eV": 4.69, "difference_as_percent": 0.1}, "search_by_charge": {"+1": "It found no state more than 0.05 eV lower.", "0": "It found no state more than 0.05 eV lower.", "−2": "It found no state more than 0.05 eV lower."}}}, "HSE06": {"method": {"name": "HSE06 supercell at one k-point, with the atoms relaxed from where r²SCAN left them after a search in PBEsol, and corrected for its size, with r²SCAN's changes of energy in a larger supercell of 96 atoms", "program": "Our DFT code, after the semilocal runs in VASP 6.6.1, with our own scripts for the search, the relaxations and the size correction", "known_error": "As it's run here, against 18 measured levels of s and p elements on a site (13 in Si or Ge), this method was 0.08 eV off on average, or 9% of the gap (36% at worst), and mostly too high, where guessing mid-gap is 32% off. That passed our mark. The tests of the method as it's run here weren't blind: the calculation, and our rules for which values count, were refined after results on those cases had been seen, though nothing was fitted to them. It usually binds a localised hole less deeply than the study in r²SCAN does."}, "values": {"host_band_gap_eV": 2.31, "stable_charges": [3, 1, 0, -1, -2], "transition_levels": [{"charges": "+3/+1", "above_valence_band_eV": 0.03, "below_conduction_band_eV": 2.28}, {"charges": "+1/0", "above_valence_band_eV": 0.5, "below_conduction_band_eV": 1.81}, {"charges": "0/-1", "above_valence_band_eV": 1.06, "below_conduction_band_eV": 1.25}, {"charges": "-1/-2", "above_valence_band_eV": 1.47, "below_conduction_band_eV": 0.84}], "capture_of_a_carrier": {"charge_before": 0, "captures": "electron", "zero_phonon_line_eV": 1.25, "relaxation_energy_eV": 0.2, "mean_phonon_energy_meV": 28, "huang_rhys_factor": null, "classical_barrier_to_nonradiative_capture_eV": 1.36, "emission_peak_if_radiative_eV": 1.05, "emission_width_at_300_K_eV": 0.25}}}, "DD-RSH-CAM": {"method": {"name": "DD-RSH-CAM supercell at one k-point, with the atoms relaxed from where r²SCAN left them after a search in PBEsol, and corrected for its size, with r²SCAN's changes of energy in a larger supercell of 96 atoms", "program": "Our DFT code, after the semilocal runs in VASP 6.6.1, with our own scripts for the search, the relaxations and the size correction", "known_error": "As it's run here, against 16 measured levels of s and p elements on a site (13 in Si or Ge), this method was 0.10 eV off on average, or 10% of the gap (42% at worst), and mostly too high, where guessing mid-gap is 31% off. That passed our mark. It gave no value for 2 more. The tests of the method as it's run here weren't blind: the calculation, and our rules for which values count, were refined after results on those cases had been seen, though nothing was fitted to them. Localised holes have come out over 1 eV too deep, which for Li in MgO is over 150% of the measured depth."}, "values": {"host_band_gap_eV": 2.46, "stable_charges": [3, 1, 0, -1, -2], "transition_levels": [{"charges": "+3/+1", "above_valence_band_eV": 0.12, "below_conduction_band_eV": 2.34}, {"charges": "+1/0", "above_valence_band_eV": 0.61, "below_conduction_band_eV": 1.85}, {"charges": "0/-1", "above_valence_band_eV": 1.18, "below_conduction_band_eV": 1.29}, {"charges": "-1/-2", "above_valence_band_eV": 1.59, "below_conduction_band_eV": 0.87}], "capture_of_a_carrier": {"charge_before": 0, "captures": "electron", "zero_phonon_line_eV": 1.29, "relaxation_energy_eV": 0.18, "mean_phonon_energy_meV": 29, "huang_rhys_factor": null, "classical_barrier_to_nonradiative_capture_eV": 1.74, "emission_peak_if_radiative_eV": 1.11, "emission_width_at_300_K_eV": 0.24}}}}, "agreement": "The functionals r²SCAN, HSE06 and DD-RSH-CAM agree that this defect can turn positive (a donor level) or negative (an acceptor level), but not on its charges: in r²SCAN it is stable at a charge of +1, 0, −1 and −2; in HSE06 and DD-RSH-CAM at +3, +1, 0, −1 and −2. A level counts here however deep it is, and needn't dope the crystal. Of the levels that can be compared, (−1/−2) differs most: r²SCAN, HSE06 and DD-RSH-CAM put it 70%, 64% and 65% of the way up their gaps, and differ by 6% of the gap. Levels that aren't settled in r²SCAN are left out of this comparison, and may differ more. These results aren't independent: the hybrids start from r²SCAN's structures and spins, or from each other's, and try no other charge, and r²SCAN takes HSE06's band edges. At a charge of 0 their spins differ, with a net moment of 2 μB in r²SCAN, 0 μB in HSE06 and 0 μB in DD-RSH-CAM.", "formation_energy_from_the_elements_in_mid_gap": {"about": "The guest comes from its element at 0 K, and any atom that it replaces returns to its own, so no compound limits their chemical potentials. The Fermi level is in the middle of HSE06's gap, and each method has its own lowest charge there. The elements have r²SCAN's structures and magnetic orders in each method, but for weak moments and moves worth under 0.05 eV, and any change that r²SCAN found in a larger supercell is added in each. Unless it's noted otherwise, the r²SCAN and rev-vdW-DF2 values are VASP's, shifted by our DFT code's difference from it on single points in r²SCAN. The HSE06 value comes from the same code and supercells as its levels, with no dispersion forces. The rev-vdW-DF2 value comes from single points in VASP on r²SCAN's structures and spins, at each charge within 0.5 eV of the lowest in r²SCAN. HSE06's and rev-vdW-DF2's formation energies haven't been checked against measurements.", "r²SCAN": {"program": "VASP, shifted towards our DFT code", "charge": -1, "energy_eV": 4.69}, "HSE06": {"program": "our DFT code", "charge": -1, "energy_eV": 4.98, "by_charge_with_fermi_level_at_valence_band_top_eV": {"+3": 4.52, "+1": 4.57, "0": 5.07, "−1": 6.13, "−2": 7.6}}, "rev-vdW-DF2": {"no_value": "In r²SCAN the state in mid-gap has a localised carrier that this functional isn't expected to hold, so it wasn't run."}, "agreement": {"on_the_sign": "they agree", "spread_eV": 0.29, "spread_as_percent_of_the_mean_size": 6}}, "explaining_quantities": {"about": "These are for the first supercell, and the charges that came out stable, except those whose energy is only an estimate. Each functional relaxes from the last one's structure, and stops once it's predicted to gain under 8 meV more (16 in r²SCAN, after its first step), so distances may be a few hundredths of an Å off its own minimum, or still the last one's. One k-point can split bonds that should be equal, by as much as 6% for a soft centre in a narrow gap, and so a splitting of that size doesn't show a real distortion. A guest's move off its site may be false too. Orbitals are Kohn–Sham ones at the supercell's one k-point, which misses the band edges, and count from that functional's own valence-band top with no correction for the cell's charge, so they aren't transition levels. The nearest atoms needn't all be bonded.", "host_band_edges_on_r²SCAN's_structure_with_the_mean_potentials_aligned": {"r²SCAN": {"valence_band_top_eV": 0.0, "conduction_band_bottom_eV": 1.94}, "HSE06": {"valence_band_top_eV": -0.29, "conduction_band_bottom_eV": 2.02}}, "host_static_permittivity_in_r²SCAN_principal_values": [10.0, 10.0, 10.0], "r²SCAN": {"moments_and_shares": "within VASP's atomic spheres", "nearest_atoms_of_the_replaced_atom_Å": {"P": [2.37, 2.37, 2.37, 2.37]}, "by_charge": {"+1": {"is_settled": false, "nearest_atoms_Å": {"P": [2.84, 2.84, 2.87, 2.99], "Al": [3.45, 3.48], "Ga": [3.51]}, "guest_off_its_site_Å": 0.67, "largest_move_of_a_host_atom_Å": 0.67, "the_cell's_moment_μB": 1, "moment_on_the_guest_μB": 0.03, "highest_filled_orbital": {"eV": -0.22, "percent_on_the_guest": 5}, "lowest_empty_orbital": {"eV": 0.69, "percent_on_the_guest": 12}}, "0": {"nearest_atoms_Å": {"P": [2.79, 2.79, 2.85, 2.92]}, "guest_off_its_site_Å": 0.65, "largest_move_of_a_host_atom_Å": 0.74, "the_cell's_moment_μB": 2, "moment_on_the_guest_μB": 0.09, "highest_filled_orbital": {"eV": 0.25, "percent_on_the_guest": 7}, "lowest_empty_orbital": {"eV": 0.68, "percent_on_the_guest": 14}}, "-1": {"nearest_atoms_Å": {"P": [2.72, 2.81, 2.84, 2.84]}, "guest_off_its_site_Å": 0.51, "largest_move_of_a_host_atom_Å": 0.86, "percent_of_the_trapped_carrier_on_the_guest": 11}, "-2": {"nearest_atoms_Å": {"P": [2.8, 2.83, 2.84, 2.85]}, "guest_off_its_site_Å": 0.48, "largest_move_of_a_host_atom_Å": 0.91, "the_cell's_moment_μB": 0, "highest_filled_orbital": {"eV": 0.76, "percent_on_the_guest": 8}, "lowest_empty_orbital": {"eV": 2.38, "percent_on_the_guest": 1}}}}, "HSE06": {"moments_and_shares": "Hirshfeld's and Voronoi's, in our DFT code", "nearest_atoms_of_the_replaced_atom_Å": {"P": [2.37, 2.37, 2.37, 2.37]}, "by_charge": {"+3": {"nearest_atoms_Å": {"P": [3.02, 3.08, 3.11, 3.13, 3.48], "Al": [3.41, 3.44, 3.53, 3.64], "Ga": [3.76]}, "guest_off_its_site_Å": 0.94, "largest_move_of_a_host_atom_Å": 1.2, "the_cell's_moment_μB": 1, "moment_on_the_guest_μB": 0.04, "highest_filled_orbital": {"eV": -0.27, "percent_on_the_guest": 3}, "lowest_empty_orbital": {"eV": 1.07, "percent_on_the_guest": 4}}, "+1": {"nearest_atoms_Å": {"P": [2.85, 2.85, 2.87, 2.97], "Al": [3.47, 3.48], "Ga": [3.5]}, "guest_off_its_site_Å": 0.67, "largest_move_of_a_host_atom_Å": 0.67, "the_cell's_moment_μB": 1, "moment_on_the_guest_μB": 0.06, "highest_filled_orbital": {"eV": -0.32, "percent_on_the_guest": 4}, "lowest_empty_orbital": {"eV": 1.07, "percent_on_the_guest": 7}}, "0": {"nearest_atoms_Å": {"P": [2.78, 2.79, 2.88, 2.92]}, "guest_off_its_site_Å": 0.68, "largest_move_of_a_host_atom_Å": 0.75, "the_cell's_moment_μB": 0, "highest_filled_orbital": {"eV": 0.17, "percent_on_the_guest": 5}, "lowest_empty_orbital": {"eV": 1.26, "percent_on_the_guest": 6}}, "-1": {"nearest_atoms_Å": {"P": [2.73, 2.82, 2.83, 2.84]}, "guest_off_its_site_Å": 0.53, "largest_move_of_a_host_atom_Å": 0.9, "the_cell's_moment_μB": 1, "moment_on_the_guest_μB": 0.06, "highest_filled_orbital": {"eV": 0.39, "percent_on_the_guest": 5}, "lowest_empty_orbital": {"eV": 1.36, "percent_on_the_guest": 6}}, "-2": {"nearest_atoms_Å": {"P": [2.79, 2.81, 2.83, 2.84]}, "guest_off_its_site_Å": 0.47, "largest_move_of_a_host_atom_Å": 0.89, "the_cell's_moment_μB": 0, "highest_filled_orbital": {"eV": 0.7, "percent_on_the_guest": 5}, "lowest_empty_orbital": {"eV": 2.79, "percent_on_the_guest": 1}}}}, "DD-RSH-CAM": {"moments_and_shares": "Hirshfeld's and Voronoi's, in our DFT code", "nearest_atoms_of_the_replaced_atom_Å": {"P": [2.37, 2.37, 2.37, 2.37]}, "by_charge": {"+3": {"nearest_atoms_Å": {"P": [3.02, 3.07, 3.1, 3.12, 3.47], "Al": [3.4, 3.44, 3.51, 3.62], "Ga": [3.77]}, "guest_off_its_site_Å": 0.95, "largest_move_of_a_host_atom_Å": 1.2, "the_cell's_moment_μB": 1, "moment_on_the_guest_μB": 0.04, "highest_filled_orbital": {"eV": -0.27, "percent_on_the_guest": 2}, "lowest_empty_orbital": {"eV": 1.22, "percent_on_the_guest": 4}}, "+1": {"nearest_atoms_Å": {"P": [2.85, 2.85, 2.87, 2.96], "Al": [3.46, 3.49], "Ga": [3.5]}, "guest_off_its_site_Å": 0.68, "largest_move_of_a_host_atom_Å": 0.68, "the_cell's_moment_μB": 1, "moment_on_the_guest_μB": 0.06, "highest_filled_orbital": {"eV": -0.33, "percent_on_the_guest": 4}, "lowest_empty_orbital": {"eV": 1.31, "percent_on_the_guest": 7}}, "0": {"nearest_atoms_Å": {"P": [2.78, 2.78, 2.88, 2.91]}, "guest_off_its_site_Å": 0.71, "largest_move_of_a_host_atom_Å": 0.77, "the_cell's_moment_μB": 0, "highest_filled_orbital": {"eV": 0.17, "percent_on_the_guest": 4}, "lowest_empty_orbital": {"eV": 1.46, "percent_on_the_guest": 6}}, "-1": {"nearest_atoms_Å": {"P": [2.73, 2.82, 2.83, 2.83]}, "guest_off_its_site_Å": 0.54, "largest_move_of_a_host_atom_Å": 0.9, "the_cell's_moment_μB": 1, "moment_on_the_guest_μB": 0.06, "highest_filled_orbital": {"eV": 0.41, "percent_on_the_guest": 5}, "lowest_empty_orbital": {"eV": 1.57, "percent_on_the_guest": 6}}, "-2": {"nearest_atoms_Å": {"P": [2.79, 2.8, 2.82, 2.84]}, "guest_off_its_site_Å": 0.47, "largest_move_of_a_host_atom_Å": 0.89, "the_cell's_moment_μB": 0, "highest_filled_orbital": {"eV": 0.72, "percent_on_the_guest": 5}, "lowest_empty_orbital": {"eV": 2.97, "percent_on_the_guest": 1}}}}}, "structure": {"host": {"relaxed_in": "r²SCAN", "relaxed_by": "our DFT code", "cell": {"a": 5.473}, "sites": [["Ga", "1a", 0, 0, 0], ["Al", "3c", 0, 0.5, 0.5], ["P", "4e", 0.2502, 0.2502, 0.2502]], "starting_structure": "an ordered model of a disordered alloy, made by putting other elements into a structure from the Materials Project or the Crystallography Open Database and relaxing it with the learned potential PET-OMat"}, "defect_in_r²SCAN": {"supercell_vectors_Å": [[-5.473, -5.473, 5.473], [-5.473, 5.473, 5.473], [-5.473, 0.0, -10.945]], "the_16_nearest_atoms_from_the_guest_by_charge_Å": {"+1, not settled": [["P", -1.27, -2.13, 1.38], ["P", -1.29, 1.39, -2.12], ["P", 2.17, 1.33, 1.32], ["P", 1.79, -1.71, -1.69], ["Al", -2.4, -0.35, 2.46], ["Al", -2.39, 2.51, -0.36], ["Ga", 0.44, 2.48, 2.45], ["P", -3.64, 1.02, 0.99], ["P", -0.92, 1.01, 3.71], ["Al", -2.36, -3.19, -0.41], ["Al", -2.35, -0.4, -3.2], ["P", -0.94, 3.76, 1.02], ["Ga", 0.52, -3.19, 2.45], ["Ga", 0.48, 2.47, -3.2], ["Al", 3.27, -0.4, 2.44], ["Al", 3.28, 2.46, -0.4]], "0": [["P", -1.14, 1.71, -1.88], ["P", -1.09, -1.91, 1.72], ["P", 2.1, 1.36, 1.38], ["P", 2.03, -1.52, -1.45], ["Al", -2.18, -0.09, 2.77], ["Al", -2.19, 2.78, -0.06], ["Al", -2.18, -0.12, -2.94], ["Al", -2.17, -2.95, -0.09], ["Ga", 0.71, 2.66, 2.67], ["P", -3.43, 1.24, 1.25], ["P", -3.44, -1.45, -1.43], ["Ga", 0.69, 2.74, -2.9], ["Ga", 0.71, -2.83, -2.8], ["Ga", 0.73, -2.94, 2.76], ["P", -0.71, 1.27, 4.0], ["P", -0.73, 4.01, 1.31]], "-1": [["P", -1.58, 1.53, -1.6], ["P", 1.82, 1.18, 1.8], ["P", 1.78, -1.85, -1.2], ["P", -1.19, -1.87, 1.78], ["Ga", 0.33, 2.52, -2.57], ["Al", -2.57, 2.53, 0.29], ["Al", -2.56, -0.37, -2.59], ["Ga", 0.32, 2.42, 3.03], ["Al", 3.05, 2.42, 0.32], ["Al", -2.45, -0.4, 3.01], ["Al", 3.04, -0.4, -2.44], ["Al", -2.45, -3.11, 0.33], ["Ga", 0.35, -3.11, -2.48], ["P", -3.8, 0.98, 1.59], ["P", -1.06, 3.77, 1.62], ["P", 1.63, 3.78, -1.06]], "-2": [["P", -1.64, 1.57, -1.64], ["P", 1.81, 1.2, 1.82], ["P", -1.22, -1.87, 1.76], ["P", 1.77, -1.86, -1.23], ["Ga", 0.24, 2.49, -2.56], ["Al", -2.56, 2.5, 0.23], ["Al", -2.56, -0.3, -2.56], ["Al", 3.01, 2.42, 0.31], ["Ga", 0.29, 2.42, 3.02], ["Al", -2.5, -0.41, 2.97], ["Al", 3.01, -0.4, -2.47], ["Al", -2.49, -3.11, 0.31], ["Ga", 0.32, -3.11, -2.5], ["P", 1.6, 3.76, -1.08], ["P", -1.09, 3.77, 1.59], ["P", -3.83, 1.0, 1.55]]}}}, "notes": {"on all the methods": ["Charges from +4 to −2 were calculated, in a supercell of 48 atoms whose images lie 9.5 Å apart. There, at one mean-value k-point, away from Γ, VASP relaxed 108 defect structures with PBEsol, and then, with r²SCAN, the best at each charge that the defect held. A relaxation stops, often at its first step in the second functional, once it is predicted to gain under 4 meV more in the first or 8 meV in the second (16 after its first step), and that gain is counted. One that runs out of steps may have up to 50 meV left. The size correction (after Kumagai and Oba) uses a static permittivity of 10.0. Of the structures in PBEsol, 56 began from random distortions, at charges of +3, +2, +1, 0, −1 and −2, and nine of these came to no usable end. Where PBEsol left other forms near the best there, the lowest few were relaxed in r²SCAN too. Last, 17 in PBEsol began from the best structure of a nearby charge. That stage found no clearly lower state that is counted. Since the first supercell's size can decide between close structures, seven more of them, at charges of 0, −1 and −2, were relaxed in r²SCAN in a larger one too. No clearly lower state came of that.", "Only the nearest neighbours are listed, so longer bonds may be left out.", "Every value leaves out spin–orbit coupling, which in r²SCAN narrows the host's gap by 0.02 eV (1%).", "The host was relaxed with its symmetry kept. On a coarser k-mesh that both codes took, VASP's gap with the supercell's PAW files differs from our DFT code's in HSE06 by +0.003 eV (+0.1%), and in DD-RSH-CAM by +0.009 eV (+0.4%).", "DD-RSH-CAM's share of exact exchange comes from the electronic permittivity in r²SCAN, and wasn't made self-consistent. Fitted to the screening in the random-phase approximation on r²SCAN's bands, its inverse range is 1.24 Å⁻¹.", "The search can still miss a lower structure. In 91 settled defects of a random sample, twelve further random starting structures at each charge that they held lowered the least energy at some Fermi level by over 0.1 eV in 11, in r²SCAN's first supercell. The median of those falls was 0.4 eV (17% of the gap), and the largest 1.9 eV. Counting unstable charges too, 27 of 424 states fell by over 0.1 eV. This record's values include no such further random structures.", "To scale any error here, 0.1 eV is 4.3% of this crystal's gap in HSE06. The tests and other runs of ours that the methods' notes cite mostly used earlier builds of the programs."], "on r²SCAN": ["Aligned by the mean electrostatic potential, HSE06's valence-band top lies 0.29 eV below r²SCAN's, and its conduction-band bottom 0.08 eV above r²SCAN's, whose gap is 1.94 eV with the supercell's settings. Unless it is said below, a deep level stays put while those edges move, so its depth changes by that edge's shift.", "With r²SCAN, VASP also relaxed the states that are stable or nearly so in a larger supercell, of 96 atoms whose images lie 13.4 Å apart, and corrected them likewise. That changed their energies by +0.04 eV at +3, −0.13 eV at +2, +0.01 eV at +1, +0.02 eV at 0, +0.14 eV at −1, +0.14 eV at −1 with the hole trapped and +0.25 eV at −2. The results include those changes, while the structures and the relaxation that follows a capture are the first cell's. Any other charge takes the change of the nearest one that was repeated without a trapped carrier. Counting from the valence-band top, the first cell alone gave (+1/0) at 0.62 eV; (0/−1) unsettled at 0.95 eV; (−1/−2) at 1.50 eV. A still larger cell might move (−1/−2) and the formation energy by up to as much again, either way.", "The level (0/−1) isn't settled, since if the localised hole comes out too deep, it comes out too near the valence band. The crossing (0/−2) doesn't depend on that, and lies 1.34 eV above the valence-band top. At the level (−1/−2) the hole is localised on a single P (one with 2 Al, 1 Ga and 1 K neighbours). Its energy is taken from the orbital that it empties, in the distorted cell with that orbital filled, since r²SCAN would spread it out, and moves with the valence-band top from r²SCAN to HSE06.", "At a charge of −2, it has 4 P at 2.80 to 2.85 Å, where Al had 4 P at 2.37 Å, and lies 0.5 Å off the site, and one P atom has moved 0.9 Å away from the defect's site. At a charge of 0, with two unpaired electrons and 62% of the atoms' spin on two P, it has 4 P at 2.79 to 2.92 Å, where Al had 4 P at 2.37 Å, and lies 0.7 Å off the site, and 2 P atoms have moved 0.7 Å away from the defect's site. At a charge of +1, with one unpaired electron and 71% of the atoms' spin on three P, it has 4 P at 2.84 to 2.99 Å and 1 Al at 3.45 Å, where Al had 4 P at 2.37 Å, and lies 0.7 Å off the site. At a charge of −1 the defect has the localised hole. 55% of its orbital is on one P, with 11% on one K nearby. The P's 2 bonds to Al, of 2.28 Å, lengthen by 0.07 Å, its bond to Ga, of 2.29 Å, lengthens by 0.07 Å, and its bond to K, of 2.80 Å, shortens by 0.08 Å.", "These energies put the crystal 3 meV per atom above its competing phases of other formulas, which is within the functional's error, so it is taken as level with them, which narrows the chemical potentials' range or fixes them.", "At a charge of −1 the defect can capture an electron from the conduction-band bottom, which frees 0.70 eV. The atoms then move, by 1.1 amu^½ Å in mass-weighted distance, and give 0.21 eV to phonons, so the emission peaks at 0.48 eV. Of that relaxation, 0.07 eV is the correction for the cell's size, mostly for the ions' polarisation beyond it. The motion and its forces are only those within the cell. By the forces that set off that motion, the phonons' mean energy is 40 meV, and so the Huang–Rhys factor is 5.3. That makes the band 0.22 eV wide at half its height in the cold, and 0.27 eV at 300 K. The two states' parabolas cross 0.28 eV up, which is the classical barrier to capture without light. Any error in HSE06's gap passes into these energies. Stiff modes rule the phonons' mean energy, so the Huang–Rhys factor is a lower bound. In our tests of an earlier version of this method in GaN, emission peaks were 0.15 to 0.9 eV too low, or 4 to 26% of its gap.", "The spin isn't settled, since in the first supercell, with three unpaired electrons the charge of +1 lies only about 0.02 eV higher than with one.", "These numbers aren't settled, and are only for information. Counted from the valence-band top, the runs put the level (0/−1) at 1.06 eV.", "With the Fermi level at the valence-band top, the formation energy is 5.02 eV at a charge of +4. By these runs that charge is never stable, and in a larger cell the defect may not keep it.", "The supercell's shape and volume were held, and the strain around this K reaches its images, so the formation energies may be too high or too low.", "The charge −1 is stable by only 0.27 eV, which is within this method's error, so it may not be stable at all.", "The chemical potentials rest on energies at 0 K in r²SCAN, by our DFT code, of the elements, the host and any competing phases, each relaxed within its symmetry and searched for lower magnetic states in small cells. Those phases were picked from lists of known and predicted crystals by earlier calculations and learned potentials' estimates, so one may have been missed. Unmeasured cells that seem to be only the host with a little of the guest weren't counted.", "The potentials depend on a compound of which our lists have no measured structure. If it isn't really so stable, the defect would usually cost less."], "on HSE06": ["Our DFT code then relaxed the perfect cell and ten of the defect's structures in HSE06, on the same lattice. The perfect cell's atoms hardly moved. The valence-band top and the gap of 2.31 eV are HSE06's by our DFT code for the crystal's own cell, whose atoms were relaxed likewise, but on a k-mesh and with its symmetry kept. That hardly changed the gap.", "At each structure's end our DFT code searched for a lower electronic state, with the net spin free. The atoms were held in that search, so it can miss a state that is lower only once they have moved. At a charge of +2 it found a state 0.07 eV lower, with a net moment of 0.0 μB, which isn't counted, since the host's atoms take moments in it. At a charge of 0 the state that counts is that search's, with opposed moments and no net spin, and lies 0.03 eV below the state with two unpaired electrons from which the search began, which is part of its gain on relaxing.", "With r²SCAN, VASP also relaxed the states that are stable or nearly so in a larger supercell, of 96 atoms whose images lie 13.4 Å apart, and corrected them likewise. That changed their energies by +0.04 eV at +3, −0.13 eV at +2, +0.01 eV at +1, +0.02 eV at 0, +0.14 eV at −1 and +0.25 eV at −2. HSE06 wasn't run in that cell, and its energies at those charges are given the same changes. A still larger cell might move a level by up to as much again, either way. Any other charge takes the change of the nearest one that was repeated without a trapped carrier. Where its own hole is spread and not trapped, that state takes the change of the one without it.", "As the Fermi level rises through the gap, the defect's charge goes from +3 to +1, then 0, then −1, then −2. (+3/+1) lies 0.03 eV above the valence-band top and 2.28 eV below the conduction-band bottom. It takes more than one electron at once (negative U), and there the charge +2 lies 0.13 eV higher. (+1/0) lies 0.50 eV above the valence-band top and 1.81 eV below the conduction-band bottom. (0/−1) lies 1.06 eV above the valence-band top and 1.25 eV below the conduction-band bottom. (−1/−2) lies 1.47 eV above the valence-band top and 0.84 eV below the conduction-band bottom.", "Counting from the valence-band top, the study from r²SCAN's energies, in the same gap, has (+1/0) at 0.63 eV; (0/−1) unsettled at 1.06 eV; (−1/−2) at 1.61 eV. That study's energy at a charge of −1 isn't plain r²SCAN's, whose self-interaction tends to spread a carrier. The trapped hole's energy is taken from its orbital, as calculated in the same structure without that carrier.", "At a charge of −2, it has 4 P at 2.79 to 2.84 Å, where Al had 4 P at 2.37 Å, and lies 0.5 Å off the site, and one P atom has moved 0.9 Å away from the defect's site. At a charge of −1, with one unpaired electron and 57% of the atoms' spin on one P, it has 4 P at 2.73 to 2.84 Å, where Al had 4 P at 2.37 Å, and lies 0.5 Å off the site, and one P atom has moved 0.9 Å away from the defect's site. At a charge of 0, it has 4 P at 2.78 to 2.92 Å, where Al had 4 P at 2.37 Å, and lies 0.7 Å off the site, and 2 P atoms have moved 0.7 to 0.8 Å away from the defect's site. At a charge of +1, with one unpaired electron and 69% of the atoms' spin on three P, it has 4 P at 2.85 to 2.97 Å and 1 Al at 3.47 Å, where Al had 4 P at 2.37 Å, and lies 0.7 Å off the site. At a charge of +3, with one unpaired electron and 60% of the atoms' spin on one P, it has 5 P at 3.02 to 3.48 Å and 4 Al at 3.41 to 3.64 Å, where Al had 4 P at 2.37 Å, and lies 0.9 Å off the site, and 2 P atoms have moved 1.1 to 1.2 Å away from the defect's site, and two P have formed a bond of 2.30 Å.", "The defect's own relaxation in HSE06 gained 0.02 eV at +4, 0.04 eV at +3, 0.01 eV at +2, 0.01 eV at +1, 0.04 eV at 0, 0.01 eV at −1 and 0.01 eV at −2. With self-interaction taken out, the study in r²SCAN traps a hole 1.61 eV from the valence-band top, at a charge of −1. Methods can differ by half an eV or more on such a carrier, even on one structure.", "At a charge of 0 the defect can capture an electron from the conduction-band bottom, which frees 1.25 eV. The atoms then move, by 5.1 amu^½ Å in mass-weighted distance, and give 0.20 eV to phonons, so the emission peaks at 1.05 eV. Of that relaxation, 0.02 eV is the correction for the cell's size, mostly for the ions' polarisation beyond it. The motion and its forces are only those within the cell. By the forces that set off that motion, the phonons' mean energy is 28 meV. That makes the band 0.18 eV wide at half its height in the cold, and 0.25 eV at 300 K. The two states' parabolas cross 1.4 eV up, which is the classical barrier to capture without light. Any error in HSE06's gap passes into these energies. Stiff modes rule the phonons' mean energy, and far softer ones the atoms' motion, so that Huang–Rhys factor can't be trusted. This hybrid's light, as it's calculated here, wasn't checked against measurement.", "That near the valence-band top, and at so high a charge, (+3/+1) may not lie in the gap at all, given the error of the correction for the cell's size.", "The search can miss holes that are trapped on separate anions, and the hybrid was given a further start for them only where its notes say so, on one choice of atoms. So a state with several holes may lie lower than any here, by some tenths of an eV or more, which would move or add levels on the valence band's side.", "This K has no valence electron left to give once the defect's charge is −2, so at 0 the further holes are on the host's atoms."], "on DD-RSH-CAM": ["Our DFT code then relaxed the perfect cell and ten of the defect's structures in DD-RSH-CAM, on the same lattice. The perfect cell's atoms moved by up to 0.01 Å, which gained 0.01 eV, and the defect's structures were given the same moves beforehand. The valence-band top and the gap of 2.46 eV are DD-RSH-CAM's by our DFT code for the crystal's own cell, whose atoms were relaxed likewise, but on a k-mesh and with its symmetry kept. That widened the gap by 0.01 eV. DD-RSH-CAM's share of exact exchange falls from 100% at short range to 13% at long range, which is the inverse of the crystal's electronic permittivity, and is half way between at 0.4 Å.", "At each structure's end our DFT code searched for a lower electronic state, with the net spin free. The atoms were held in that search, so it can miss a state that is lower only once they have moved. At a charge of +2 it found a state 0.08 eV lower, with a net moment of 0.0 μB, which isn't counted, since the host's atoms take moments in it. At a charge of 0 the state that counts is that search's, with opposed moments and no net spin, and lies 0.04 eV below the state with two unpaired electrons from which the search began, which is part of its gain on relaxing.", "With r²SCAN, VASP also relaxed the states that are stable or nearly so in a larger supercell, of 96 atoms whose images lie 13.4 Å apart, and corrected them likewise. That changed their energies by +0.04 eV at +3, −0.13 eV at +2, +0.01 eV at +1, +0.02 eV at 0, +0.14 eV at −1 and +0.25 eV at −2. DD-RSH-CAM wasn't run in that cell, and its energies at those charges are given the same changes. A still larger cell might move a level by up to as much again, either way. Any other charge takes the change of the nearest one that was repeated without a trapped carrier. Where its own hole is spread and not trapped, that state takes the change of the one without it.", "As the Fermi level rises through the gap, the defect's charge goes from +3 to +1, then 0, then −1, then −2. (+3/+1) lies 0.12 eV above the valence-band top and 2.34 eV below the conduction-band bottom. It takes more than one electron at once (negative U), and there the charge +2 lies 0.14 eV higher. (+1/0) lies 0.61 eV above the valence-band top and 1.85 eV below the conduction-band bottom. (0/−1) lies 1.18 eV above the valence-band top and 1.29 eV below the conduction-band bottom. (−1/−2) lies 1.59 eV above the valence-band top and 0.87 eV below the conduction-band bottom.", "Counting from the valence-band top, the study from r²SCAN's energies, in HSE06's gap of 2.3 eV, has (+1/0) at 0.63 eV; (0/−1) unsettled at 1.06 eV; (−1/−2) at 1.61 eV. That puts (+1/0) 1.67 eV and (−1/−2) 0.70 eV below HSE06's conduction-band bottom. That study's energy at a charge of −1 isn't plain r²SCAN's, whose self-interaction tends to spread a carrier. The trapped hole's energy is taken from its orbital, as calculated in the same structure without that carrier.", "At a charge of −2, it has 4 P at 2.79 to 2.84 Å, where Al had 4 P at 2.37 Å, and lies 0.5 Å off the site, and one P atom has moved 0.9 Å away from the defect's site. At a charge of −1, with one unpaired electron and 56% of the atoms' spin on one P, it has 4 P at 2.73 to 2.83 Å, where Al had 4 P at 2.37 Å, and lies 0.5 Å off the site, and one P atom has moved 0.9 Å away from the defect's site. At a charge of 0, it has 4 P at 2.78 to 2.91 Å, where Al had 4 P at 2.37 Å, and lies 0.7 Å off the site, and 2 P atoms have moved 0.7 to 0.8 Å away from the defect's site. At a charge of +1, with one unpaired electron and 69% of the atoms' spin on three P, it has 4 P at 2.85 to 2.96 Å and 1 Al at 3.46 Å, where Al had 4 P at 2.37 Å, and lies 0.7 Å off the site. At a charge of +3, with one unpaired electron and 58% of the atoms' spin on one P, it has 5 P at 3.02 to 3.47 Å and 4 Al at 3.40 to 3.62 Å, where Al had 4 P at 2.37 Å, and lies 1.0 Å off the site, and 2 P atoms have moved 1.1 to 1.2 Å away from the defect's site, and two P have formed a bond of 2.30 Å.", "At a charge of +4 it can rearrange, but the best such structure that was found misses being stable by 0.78 eV where it comes nearest: it has 5 P at 2.88 to 3.27 Å, 2 Ga at 3.31 to 3.34 Å and 2 Al at 3.33 to 3.48 Å, where Al had 4 P at 2.37 Å, and lies 1.3 Å off the site, and 2 P atoms have moved 1.0 to 1.3 Å away from the defect's site, and two P have formed a bond of 2.24 Å.", "The defect's own relaxation in DD-RSH-CAM gained 0.03 eV at +4, 0.04 eV at +3, 0.01 eV at +2, 0.01 eV at +1, 0.05 eV at 0, 0.01 eV at −1 and 0.01 eV at −2. With self-interaction taken out, the study in r²SCAN traps a hole 1.61 eV from the valence-band top, at a charge of −1. Methods can differ by half an eV or more on such a carrier, even on one structure.", "At a charge of 0 the defect can capture an electron from the conduction-band bottom, which frees 1.29 eV. The atoms then move, by 5.2 amu^½ Å in mass-weighted distance, and give 0.18 eV to phonons, so the emission peaks at 1.11 eV. Of that relaxation, 0.02 eV is the correction for the cell's size, mostly for the ions' polarisation beyond it. The motion and its forces are only those within the cell. By the forces that set off that motion, the phonons' mean energy is 29 meV. That makes the band 0.17 eV wide at half its height in the cold, and 0.24 eV at 300 K. The two states' parabolas cross 1.7 eV up, which is the classical barrier to capture without light. Any error in DD-RSH-CAM's gap passes into these energies. Stiff modes rule the phonons' mean energy, and far softer ones the atoms' motion, so that Huang–Rhys factor can't be trusted. This hybrid's light, as it's calculated here, wasn't checked against measurement.", "That near the valence-band top, and at so high a charge, (+3/+1) may not lie in the gap at all, given the error of the correction for the cell's size.", "The search can miss holes that are trapped on separate anions, and the hybrid was given a further start for them only where its notes say so, on one choice of atoms. So a state with several holes may lie lower than any here, by some tenths of an eV or more, which would move or add levels on the valence band's side.", "This K has no valence electron left to give once the defect's charge is −2, so at 0 the further holes are on the host's atoms."]}, "run_times": ["HSE06 single point, with a search for lower states, in our DFT code, 2 runs (48 atoms): 61 to 117 s each on 8 vCPUs (AMD EPYC, Intel Xeon).", "HSE06 relaxation, with a search for lower states, in our DFT code, 11 runs (48 atoms): 26 to 670 s each on 8 vCPUs (AMD EPYC, Intel Xeon).", "HSE06 band edges of the host in our DFT code (8 atoms): 6 s on 16 vCPUs (AMD EPYC).", "HSE06 relaxation of the host's own cell in our DFT code (8 atoms): 13 s on 8 vCPUs (AMD EPYC).", "HSE06 band edges of the host in our DFT code (8 atoms): 11 s on 8 vCPUs (AMD EPYC).", "DD-RSH-CAM single point, with a search for lower states, in our DFT code, 2 runs (48 atoms): 70 to 169 s each on 8 vCPUs (AMD EPYC, Intel Xeon).", "DD-RSH-CAM relaxation, with a search for lower states, in our DFT code, 11 runs (48 atoms): 40 to 701 s each on 8 vCPUs (AMD EPYC, Intel Xeon).", "DD-RSH-CAM band edges of the host in our DFT code (8 atoms): 5 s on 16 vCPUs (AMD EPYC).", "DD-RSH-CAM relaxation of the host's own cell in our DFT code (8 atoms): 17 s on 8 vCPUs (AMD EPYC).", "DD-RSH-CAM band edges of the host in our DFT code (8 atoms): 25 s on 8 vCPUs (Intel Xeon).", "HSE06 single point of a reference in our DFT code, 2 runs (1 atoms): 9 to 11 s each on 8 vCPUs (AMD EPYC).", "r²SCAN single point, with a search for lower states, in our DFT code, 5 runs (48 atoms): 20 to 46 s each on 8 vCPUs (AMD EPYC).", "r²SCAN single point of a reference in our DFT code, 2 runs (1 atoms): 6 to 7 s each on 8 vCPUs (AMD EPYC, Intel Xeon)."]}